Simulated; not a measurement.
{"formula": "Cs2CuAsO4", "space_group": "P2_1/m", "property": "refractive index and optical absorption", "method": {"name": "r²SCAN by independent particles, moved to HSE06's gap, without excitons, local fields, phonons or spin–orbit coupling", "program": "dft", "known_error": "In our tests on 54 crystals with direct gaps over 1.2 eV, it missed the refractive index measured below the gap by 3% on average, while Abbe numbers were about a quarter too high, and absorption near the edge was often only half the measured."}, "notes": ["The onsets share the error of HSE06's gap. In our tests on 80 compounds of Cu or Ag, HSE06 missed the measured gap by 0.35 eV on average, and was usually too narrow.", "The remaining notes are on the crystal's structure and ground state.", "r²SCAN puts Cu's and Ag's filled d levels too high, so such a compound's gap is typically 0.8 to 1.5 eV too narrow, and can close."], "values": {"refractive_index_at_long_wavelengths": 1.72, "electronic_permittivity": 2.96, "refractive_index_at_589_nm": 1.75, "refractive_index_at_589_nm_by_polarisation": {"along a": 1.73, "perpendicular to the ab plane": 1.74, "along b": 1.79}, "birefringence_at_long_wavelengths": 0.046, "birefringence_at_589_nm": 0.06, "abbe_number": 33, "onset_of_direct_absorption_at_1_per_μm_eV": 4.66, "onset_above_band_gap_eV": 0.93, "onset_of_direct_absorption_at_10_per_μm_eV": 4.82, "direct_absorption_at_589_nm_per_μm": 0, "efficiency_of_an_ideal_solar_cell_0.5_μm_thick_by_direct_absorption_percent": 0.0}, "structure": {"cell": {"a": 6.471, "b": 6.252, "c": 8.51, "beta": 100.05}, "sites": [["Cs", "2e", 0.199, 0.25, 0.5217], ["Cs", "2e", 0.5579, 0.25, 0.1725], ["Cu", "2a", 0, 0, 0], ["As", "2e", 0.7545, 0.25, 0.7304], ["O", "2e", 0.5407, 0.25, 0.8165], ["O", "2e", 0.7015, 0.25, 0.5304], ["O", "4f", 0.0943, 0.5256, 0.2133]], "relaxed_in": "r²SCAN", "starting_structure": "a guess, made by putting other elements into another crystal's structure, and relaxing or resizing it with learned potentials"}, "ground_state": {"method": "r²SCAN", "program": "dft", "energy_above_hull_meV_per_atom": 0, "magnetic_order": "none"}, "notes_on_the_results": {"notes": ["Every transition is moved up by 1.12 eV, which makes the least direct gap 3.73 eV, as in HSE06. That is also its band gap.", "The transition across r²SCAN's least direct gap, at Γ, is forbidden or nearly so: its Kane energy 2|p|²/m is under 0.01 eV. The first transition at that point whose mean Kane energy is 1 eV or more lies 1.02 eV higher.", "Direct absorption that is under 1 per μm, but can still matter in a thick piece, begins at the least direct gap of 3.73 eV.", "Some polarisation reaches 1 per μm at 4.62 eV, and at 5.41 eV all of them do, a spread of 0.79 eV. The first polarisation lies along b and the last nearly perpendicular to the ab plane, 90° apart.", "Up to 11 eV, the mean ε₂, smoothed by 0.1 eV, has 5 peaks, of which the lowest in energy and the most prominent are 1.6 at 5.0 eV, 2.1 at 6.4 eV, 2.1 at 7.3 eV and 2.2 at 8.9 eV."]}, "run_times": {"this_property": ["HSE06 single point with band energies (16 atoms, 30 k-points, bands at 3 k-points): 25 s on 16 vCPUs (Intel Xeon).", "r²SCAN single point with independent-particle optics (16 atoms, 60 k-points, 30-point k-mesh for the optics, 141 bands, k·p interpolation between the k-points): 2.3 min on 4 vCPUs (Intel Xeon).", "r²SCAN single point with independent-particle optics (16 atoms, 60 k-points, 1 k-point for the optics, 30 empty bands): 44 s on 4 vCPUs (Intel Xeon).", "Together these used 19 vCPU-minutes."]}}